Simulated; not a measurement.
{"formula": "CdGa2S4", "space_group": "I-4", "property": "relaxed structure and ground state", "method": {"name": "r²SCAN", "program": "dft", "in_general": "The crystal is relaxed with density functional theory in a plane-wave PAW code, using r²SCAN, a meta-GGA functional, with spin. DFT starts from a learned potential's guess (PET-MAD or PET-OMat) where that lies near the starting structure, and from the starting structure too where the guess goes far. A few collinear magnetic orders are tried wherever a moment survives, and the relaxation keeps the starting symmetry unless such an order lowers it. All this is at 0 K, for perfectly ordered crystals, without zero-point energy, spin–orbit coupling, a Hubbard U or long-range dispersion forces."}, "values": {"volume_Å3_per_atom": 22.84, "density_g_per_cm3": 3.95, "formation_energy_eV_per_atom": -0.846, "cohesive_energy_eV_per_atom": 3.5, "band_gap_eV": 2.73, "least_direct_gap_eV": 2.73, "magnetic_order": "none"}, "structure": {"cell": {"a": 5.6, "c": 10.198}, "sites": [["Cd", "2a", 0, 0, 0], ["Ga", "2b", 0, 0, 0.5], ["Ga", "2c", 0, 0.5, 0.25], ["S", "8g", 0.2332, 0.2271, 0.6354]], "relaxed_in": "r²SCAN", "starting_structure": "a measured one from the Crystallography Open Database", "before_relaxation": {"space_group": "I-4", "cell": {"a": 5.576, "c": 10.074}, "sites": [["Cd", "2a", 0, 0, 0], ["Ga", "2b", 0, 0, 0.5], ["Ga", "2c", 0, 0.5, 0.25], ["S", "8g", 0.23, 0.24, 0.64]]}}, "measured": ["Measured at an unlisted temperature: a = 5.576 Å and c = 10.074 Å (Hahn et al., Zeitschrift für anorganische und allgemeine Chemie 279, 241, 1955; COD 1537372). The relaxed volume is 2.1% larger. In the measured cell, the relaxed fractional coordinates put every atom within 0.09 Å of its measured place."], "notes_on_the_results": {"notes": ["Relaxed CdGa₂S₄: space group I-4, 7 atoms in the primitive cell, 22.84 Å³ per atom, 3.95 g/cm³", "Neighbours: Cd has 4 S at 2.54 Å [CdS₄ tetrahedron, angles 107 to 114°]. Ga1 has 4 S at 2.29 Å [GaS₄ tetrahedron]. Ga2 has 4 S at 2.28 Å [GaS₄ tetrahedron, angles 105 to 118°]. S has 2 Ga at 2.28 and 2.29 Å (112° apart) and 1 Cd at 2.54 Å. The shortest Cd–Ga distance is 3.79 Å and Ga–Ga 3.79 Å.", "Formation energy: −0.846 eV per atom, from hcp Cd (space group P6_3/mmc), α-Ga (space group Cmce) and orthorhombic S₈ (space group Fddd).", "Magnetism: no moments survive from a start with parallel spins.", "Band gap (r²SCAN): 2.73 eV, direct, at Γ."]}, "run_times": {"this_calculation": ["r²SCAN single point, 2 runs (7 atoms): 6 s (245 k-points) and 17 s (4×4×4 k-mesh, spin-polarised) on 4 vCPUs.", "r²SCAN relaxation (7 atoms, 4×4×4 k-mesh, 4 steps): 9 s on 4 vCPUs (Intel Xeon).", "r²SCAN single point with band energies, 2 runs (7 atoms, 4×4×4 k-mesh): 8 s (bands at 18 k-points) and 16 s (bands at 80 k-points) on 4 vCPUs (Intel Xeon).", "Together these used 3.7 vCPU-minutes."]}}